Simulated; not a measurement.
{"formula": "Rb2TlZnCl5", "space_group": "I4/mcm", "property": "spin–orbit splittings at the band edges", "method": {"name": "r²SCAN with spin–orbit coupling", "program": "dft", "known_error": "In our tests on 11 semiconductors with no atom heavier than tellurium, r²SCAN's split-off energies were typically 5% under the measured ones (in Carrier and Wei, arXiv:cond-mat/0403409), while its gaps are usually too narrow, and its spin splittings have had only one test against measurement (Sakano et al., arXiv:1205.3005)."}, "notes": ["The bands, and so the gap, were made self-consistent with spin–orbit coupling, with no atom moved.", "The crystal has an inversion, which with time reversal keeps every level twofold, so no band's spins are split.", "The ground state's gap with the coupling is from another run, whose band edges were sought in another way.", "Coordinates of k are in the reciprocal axes of the conventional cell.", "The remaining notes are on the crystal's structure and ground state.", "Without spin–orbit coupling, the gap in r²SCAN+rVV10 of a halide of Tl or Pb is typically about 10% too narrow.", "With spin–orbit coupling a gap in r²SCAN+rVV10 is usually too narrow, so it needn't be nearer the real one than the gap without."], "structure": {"cell": {"a": 8.634, "c": 13.851}, "sites": [["Rb", "8h", 0.158, 0.658, 0], ["Tl", "4a", 0, 0, 0.25], ["Zn", "4b", 0, 0.5, 0.25], ["Cl", "4c", 0, 0, 0], ["Cl", "16l", 0.1482, 0.6482, 0.3465]], "relaxed_in": "r²SCAN+rVV10", "starting_structure": "a calculated one from the Alexandria database"}, "values": {"r²SCAN_gap_without_the_coupling_eV": 4.55, "r²SCAN_gap_with_the_coupling_eV": 4.06, "valence_top_at": "zone-boundary point k = (0, 0, 1)", "conduction_bottom_at": "zone-boundary point k = (0, 0, 1)", "valence_spin_splitting_meV": 0, "valence_spin_splitting_coefficient_α_eV_Å": 0, "conduction_spin_splitting_meV": 0, "conduction_spin_splitting_coefficient_α_eV_Å": 0}, "ground_state": {"method": "r²SCAN+rVV10", "program": "dft", "energy_above_hull_meV_per_atom": 20, "magnetic_order": "none"}, "notes_on_the_results": {"notes": ["Without the coupling, neither edge is a threefold level that lies clear of the other bands, so no split-off energy is given."]}, "run_times": {"this_property": ["r²SCAN single point, 2 runs (18 atoms): 11 s (16 k-points) and 21 s (75 k-points) on 4 vCPUs (Intel Xeon).", "r²SCAN single point with band energies (18 atoms, 16 k-points, bands at 37 k-points): 14 s on 16 vCPUs (Intel Xeon).", "r²SCAN single point with band energies (18 atoms, 16 k-points, bands at 12 k-points): 18 s on 4 vCPUs (Intel Xeon).", "r²SCAN+SOC single point with band energies (18 atoms, 16 k-points, with a search for the band edges over many further k-points): 37 s on 16 vCPUs (Intel Xeon).", "Together these used 17 vCPU-minutes."]}}